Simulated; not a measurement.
{"subject": "A step of wet etching: the In–O bond of In(OH)₂(H₂O)–OSn(OH)₃, attacked in water by water, with 3 further water molecules", "context": "The cluster is a free molecule that stands for one site of an oxide of In, Ga, Zn or Sn, such as IGZO or ITO, with no lattice to hold it. A metal starts with at most four neighbours here, fewer than it has in many solids, and so may react far more easily than its film. Its levels include its uptake of water, which is taken to be fast, so they aren't like for like with a nonmetal's. It can take up only the case's own few waters, which it shares with any second metal, so it may still have too few. The etchant is met in rinses and every aqueous bath. Clusters and etchants are crossed systematically, so this needn't be a workable etch, and one step's rate isn't a film's etch rate.", "cluster_smiles": "[OH][Sn]([OH])([OH])[O:2][In:1]([OH])([OH])<-[OH2]", "etchant_smiles": "[OH2:3]", "numbered_atoms": "1 is the centre, 2 leaves it, and 3 or an atom like it attacks. Protons on N, O, S and halogens are free to move, so the names are of the starting forms.", "total_charge": 0, "method": {"search": "A learned potential (OrbMol-v2), with a correction for the solvent that we fitted to DFT, searched at random for the complexes, intermediates and saddles, with protons passing directly or by way of the other molecules. It kept only paths on which the named etchant breaks the named bond, though a water may bind the centre too, and which leave the cluster's other bonds whole. So an attack by another of the molecules, on another bond or on a capping group may be faster. It also left out structures with a further bridge to a metal, which can be much lower. Most of that search ran on a quicker network that we taught to copy the potential, which then refined the lowest. A second search tried more of the waters on each metal, and other ways of sharing them and their protons, at the minima and saddles of the likelier paths, and a third did so again at those that then seemed to decide the barrier. DFT converged those that seemed clearly lower, and ωB97M-V chose among them. B3LYP-D4 binds each of a metal's ligands about 10 kJ/mol more weakly than ωB97M-V. That, and its liking for H₃O⁺, were then allowed for in choosing those forms, the paths and the side wells. All structures are closed shells, so no path by way of radicals, or of the solid's own electrons and holes, was searched.", "structures_and_vibrations": "B3LYP-D4 in PySCF, in a C-PCM continuum of water with SMD's radii (but at least 2 Å for metals), then converged the lowest candidates, followed each saddle downhill to both its ends by relaxations in short steps, and gave the vibrations, by differences of its forces. Its basis is def2-SVP on H to F, and def2-TZVP on heavier atoms without the main groups' f functions, with diffuse functions on N, chalcogens and halogens. Every structure, vibration and energy here is from DFT or beyond. ", "energies": "Final energies are single points by PySCF, in the def2-TZVPD basis with density fitting, in SMD's continuum of water at 25 °C, with SMD18's radii for Br and I and at least 2 Å for each metal. Elements past Kr have def2's scalar-relativistic core potentials, and there is no other relativity, no spin–orbit coupling and no counterpoise correction. The second continuum is C-PCM, with 1.2 times the van der Waals radii (1.32 Å for H, and at least 2.4 Å for metals) and no surface tensions. The values in a vacuum are on the same structures. There most ions with two or more negative charges don't bind their last electrons, which only the basis holds in. CCSD(T) is a composite estimate of its basis limit in a vacuum, with ωB97M-V's solvation energy added: Hartree–Fock in quadruple zeta, MP2's correlation extrapolated from triple and quadruple zeta (both by PySCF), and Psi4's DLPNO-CCSD(T) less its local MP2 in triple zeta, with its normal cut-offs, but for a tight one on pairs and looser ones on triples. The bases are jun-cc-pV(n+d)Z for H, B to F and Al to Cl, cc-pwCVnZ for the d block, and aug-cc-pwCVnZ less its highest diffuse shell for the heavier p block, with core potentials from Cu on. The d block's outer cores and the heavier p block's d shells are correlated, and other cores are frozen. On 14 small reactions of ours, the local approximation was 0.014 eV (0.6% of their mean size) from canonical CCSD(T) on average, and at most 0.04 eV (3%), and bound every complex a little too weakly.", "charges_and_bond_orders": "Charges, Wiberg's bond orders (both in intrinsic atomic orbitals) and frontier levels are ωB97M-V's in SMD. Atoms are numbered by their lines in that point's own structure, and angles are in degrees.", "free_energies": "A free energy adds to each method's energy the zero-point and thermal terms of a rigid rotor and harmonic oscillator, with Grimme's free-rotor entropy for soft modes, at 1 mol/L. Each state is the lowest arrangement that was found for it, with no symmetry number or entropy of conformers, so values are for one bond. Changes of conformer and of hydrogen bonds, the moves of protons away from an intermediate's centre or within the reactants' and products' complexes, and a metal's uptake of water are all taken to be fast.", "barriers_and_rates": "The barrier is the largest rise in free energy along the path, from the separate reactants, their complex, or any intermediate that is reached before that rise's top. B3LYP-D4, with estimated thermal terms, judges which minima off the path are so reached. But where such a minimum seemed deep enough to raise the barrier, and its way in lay within about 30 kJ/mol of that top, ωB97M-V at 25 °C settles it for all methods. Every method's barrier is along the path that is lowest by ωB97M-V, which needn't be its own lowest. Rates are Eyring's, with no tunnelling or recrossing. The continuum is that of pure water at 25 °C at every temperature, which is a rough stand-in for a hot or concentrated bath, and its own entropy is counted in the energy. Bringing molecules together costs a gas's entropy here, so a barrier from the separate reactants probably grows too fast with temperature, by roughly 15 kJ/mol in 100 K, and these rates give no reliable activation energy."}, "known_errors": "These calculations missed their check against measurements, in every method. On 31 measured rates of molecules in water, ωB97M-V's barriers are 13 kJ/mol (17%) off on average, which is over a hundredfold in rate. It orders 49 of 53 clearly different pairs of molecules' rates rightly, but its differences are about as far off as the measured ones are large. Against 19 etch rates of Si, Ge and their compounds, each taken as one site's barrier, it's 27 kJ/mol (30%) off, and orders only 16 of 21 clear pairs rightly, so it doesn't predict selectivities. Its 22 activation energies are 30 kJ/mol (51%) too low on average. No molecule tested an oxidation, fluoride's attack on Si, or any bond of Si or Ge but Si–O, and nothing tested HfO₂, ZrO₂, a low-k film or any III–V compound but AlN. For metals, ωB97M-V's barriers are 15 kJ/mol (29%) too low on average for eight exchanges on dissolved Al and Ga. Against nine etch rates of metals' oxides they are 44 (54%) too low, and order only 8 of 14 clear pairs rightly. In our own tests, three new searches in place of the one, with an earlier and less thorough way of following them up, moved 102 barriers by 4 kJ/mol (6%) on average, 13 of them by over 10, and by at most 26. Converging and vibrating the structures again in a triple-zeta basis on every atom moved 21 smaller cases' barriers by 1.2 kJ/mol (1.4%) on average, and by at most 4. The forces leave out the grid's response. Adding it, on a finer grid, moved 34 structures' free energies by 0.3 kJ/mol on average (0.4% of a typical barrier), and by at most 3.", "separate_reactants": {"about": "The zero of every level is the cluster alone at 1 mol/L, and the etchant together with its waters at 13.8 mol/L, which is pure water's 55.3 shared among such clusters, each in the continuum. Its metal has taken up no more water there, so the other levels include any that it then binds.", "cluster": {"centre": "In2", "centre's_charge": 1.65, "centre's_neighbours": [{"atoms": "In2–O5", "group": "O(Sn), which leaves", "length_ang": 2.065, "bond_order": 0.54, "charge": -1.06, "hydrogen_bonds_accepted": 0}, {"atoms": "In2–O1", "group": "OH", "length_ang": 2.043, "bond_order": 0.62, "charge": -0.99, "hydrogen_bonds_accepted": 0, "angle_from_the_leaving_atom": 113}, {"atoms": "In2–O3", "group": "OH", "length_ang": 2.045, "bond_order": 0.61, "charge": -0.99, "hydrogen_bonds_accepted": 0, "angle_from_the_leaving_atom": 114}, {"atoms": "In2–O4", "group": "OH₂", "length_ang": 2.231, "bond_order": 0.3, "charge": -0.74, "hydrogen_bonds_accepted": 0, "angle_from_the_leaving_atom": 101}], "highest_filled_eV": -10.721, "lowest_empty_eV": -0.364}, "etchant_with_its_waters": {"molecules": "4 H₂O", "highest_filled_eV": -11.552}}, "mechanism": "hydrolysis, in which the metal's uptake of water isn't counted as a step of its own", "lowest_path_found": [{"point": "the reactants' complex", "molecules": "InSnH₁₅O₁₁", "free_energy_at_25_C_kJ_per_mol": {"ωB97M-V": -98.2, "PBE0-D3(BJ)": -75.7, "r²SCAN-D4": -107.7, "LC-ωPBE-D3(BJ)": -91.2, "ωB97M-V in C-PCM": -101.5}, "energy_without_thermal_terms_by_ωB97M-V_kJ_per_mol": -154.5, "centre": "In6", "centre's_charge": 1.62, "centre's_neighbours": [{"atoms": "In6–O5", "group": "OH(Sn), which leaves", "length_ang": 2.13, "bond_order": 0.41, "charge": -0.88, "hydrogen_bonds_accepted": 0}, {"atoms": "In6–O7", "group": "OH", "length_ang": 2.063, "bond_order": 0.59, "charge": -1.0, "hydrogen_bonds_accepted": 0, "angle_from_the_leaving_atom": 170}, {"atoms": "In6–O8", "group": "OH₂", "length_ang": 2.219, "bond_order": 0.31, "charge": -0.76, "hydrogen_bonds_accepted": 0, "angle_from_the_leaving_atom": 86}, {"atoms": "In6–O9", "group": "OH₂", "length_ang": 2.224, "bond_order": 0.32, "charge": -0.77, "hydrogen_bonds_accepted": 0, "angle_from_the_leaving_atom": 92}, {"atoms": "In6–O10", "group": "OH₂", "length_ang": 2.308, "bond_order": 0.25, "charge": -0.71, "hydrogen_bonds_accepted": 0, "angle_from_the_leaving_atom": 85}, {"atoms": "In6–O11", "group": "OH₂", "length_ang": 2.295, "bond_order": 0.25, "charge": -0.71, "hydrogen_bonds_accepted": 0, "angle_from_the_leaving_atom": 85}]}, {"point": "saddle 1", "what": "Between the two ends of its descents, In6–O5 breaks.", "unstable_mode_per_cm": "47i", "that_mode_mostly_changes": ["O5–In6"], "free_energy_at_25_C_kJ_per_mol": {"ωB97M-V": -49.9, "PBE0-D3(BJ)": -33.3, "r²SCAN-D4": -61.2, "LC-ωPBE-D3(BJ)": -44.5, "ωB97M-V in C-PCM": -59.8}, "energy_without_thermal_terms_by_ωB97M-V_kJ_per_mol": -109.8, "centre": "In6", "centre's_charge": 1.61, "centre's_neighbours": [{"atoms": "In6–O5", "group": "OH(Sn), which leaves", "length_ang": 3.076, "bond_order": 0.07, "charge": -0.88, "hydrogen_bonds_accepted": 1}, {"atoms": "In6–O7", "group": "OH", "length_ang": 2.063, "bond_order": 0.59, "charge": -1.0, "hydrogen_bonds_accepted": 0, "angle_from_the_leaving_atom": 166}, {"atoms": "In6–O8", "group": "OH", "length_ang": 2.07, "bond_order": 0.57, "charge": -1.01, "hydrogen_bonds_accepted": 0, "angle_from_the_leaving_atom": 80}, {"atoms": "In6–O9", "group": "OH₂", "length_ang": 2.213, "bond_order": 0.32, "charge": -0.76, "hydrogen_bonds_accepted": 0, "angle_from_the_leaving_atom": 80}, {"atoms": "In6–O10", "group": "OH₂", "length_ang": 2.253, "bond_order": 0.28, "charge": -0.75, "hydrogen_bonds_accepted": 0, "angle_from_the_leaving_atom": 54}, {"atoms": "In6–O11", "group": "OH₂", "length_ang": 2.228, "bond_order": 0.31, "charge": -0.75, "hydrogen_bonds_accepted": 0, "angle_from_the_leaving_atom": 81}]}, {"point": "the products' complex", "molecules": "SnH₈O₆ + InH₇O₅", "free_energy_at_25_C_kJ_per_mol": {"ωB97M-V": -70.0, "PBE0-D3(BJ)": -58.0, "r²SCAN-D4": -82.8, "LC-ωPBE-D3(BJ)": -68.7, "ωB97M-V in C-PCM": -80.8}, "energy_without_thermal_terms_by_ωB97M-V_kJ_per_mol": -119.2, "centre": "In6", "centre's_charge": 1.63, "centre's_neighbours": [{"atoms": "In6–O5", "group": "OH(Sn), which leaves", "length_ang": 3.946, "bond_order": 0, "charge": -0.89, "hydrogen_bonds_accepted": 1}, {"atoms": "In6–O7", "group": "OH", "length_ang": 2.087, "bond_order": 0.48, "charge": -0.91, "hydrogen_bonds_accepted": 1}, {"atoms": "In6–O9", "group": "OH₂", "length_ang": 2.333, "bond_order": 0.24, "charge": -0.72, "hydrogen_bonds_accepted": 0}, {"atoms": "In6–O10", "group": "OH₂", "length_ang": 2.245, "bond_order": 0.3, "charge": -0.76, "hydrogen_bonds_accepted": 0}, {"atoms": "In6–O11", "group": "OH", "length_ang": 2.087, "bond_order": 0.48, "charge": -0.91, "hydrogen_bonds_accepted": 1}, {"atoms": "In6–O12", "group": "OH", "length_ang": 2.051, "bond_order": 0.61, "charge": -0.99, "hydrogen_bonds_accepted": 0}]}], "barrier": {"at_25_C_kJ_per_mol": {"ωB97M-V": 48.4, "PBE0-D3(BJ)": 42.5, "r²SCAN-D4": 46.5, "LC-ωPBE-D3(BJ)": 46.7, "ωB97M-V in C-PCM": 41.6}, "range_over_the_methods_kJ_per_mol": 6.8, "that_range_as_percent_of_ωB97M-V's_barrier": 14, "by_ωB97M-V_it_runs": "from the reactants' complex to saddle 1", "its_parts_by_ωB97M-V_kJ_per_mol": {"energy_in_a_vacuum": -37.6, "the_continuum": 82.3, "zero_point_energy": 1.5, "thermal_enthalpy": -3.1, "minus_T_times_entropy": 5.3}, "the_same_rise_by_the_structures'_B3LYP-D4_kJ_per_mol": 44.1}, "rates": [{"celsius": 25, "barrier_by_ωB97M-V_kJ_per_mol": 48.4, "log10_of_the_rate_per_second_in_pure_water": {"ωB97M-V": 4.3, "PBE0-D3(BJ)": 5.4, "r²SCAN-D4": 4.7, "LC-ωPBE-D3(BJ)": 4.6, "ωB97M-V in C-PCM": 5.5}}, {"celsius": 80, "barrier_by_ωB97M-V_kJ_per_mol": 49.3, "log10_of_the_rate_per_second_in_pure_water": {"ωB97M-V": 5.6, "PBE0-D3(BJ)": 6.4, "r²SCAN-D4": 5.9, "LC-ωPBE-D3(BJ)": 5.8, "ωB97M-V in C-PCM": 6.6}}, {"celsius": 160, "barrier_by_ωB97M-V_kJ_per_mol": 51.0, "log10_of_the_rate_per_second_in_pure_water": {"ωB97M-V": 6.8, "PBE0-D3(BJ)": 7.5, "r²SCAN-D4": 7.0, "LC-ωPBE-D3(BJ)": 7.0, "ωB97M-V in C-PCM": 7.6}}], "net_reaction": {"about": "That bond's reaction with the neutral reagent, between separate molecules in the continuum with no explicit water, each at 1 mol/L but for water, which is pure. Against eight measured equilibria, ωB97M-V's net reactions are 28 kJ/mol (109%) too favourable for the four in which HF replaces a borate's OH, and 6 (47%) off on average for the rest.", "smiles": "O + [OH][In]([OH])(<-[OH2])[O][Sn]([OH])([OH])[OH] >> [OH][In]([OH])([OH])<-[OH2] + [OH][Sn]([OH])([OH])[OH]", "free_energy_at_25_C_kJ_per_mol": {"ωB97M-V": -1.9, "PBE0-D3(BJ)": 1.1, "r²SCAN-D4": 1.7, "LC-ωPBE-D3(BJ)": -0.6, "CCSD(T)": 2.1, "ωB97M-V in C-PCM": 3.3}, "energy_without_thermal_terms_by_ωB97M-V_kJ_per_mol": 34.0}, "starts_in_the_search": 13274, "series": ["In(OH)₂(H₂O) bound to a metal through O, in which what changes is the group that leaves", "In(OH)₂(H₂O)–OSn(OH)₃ with each etchant"], "structures_ang": {"the separate cluster": ["O 2.135 0.627 2.503", "In 0.316 -0.018 1.835", "O -1.032 -0.760 3.182", "O 0.867 -1.789 0.595", "O -0.501 1.229 0.406", "Sn -0.664 0.874 -1.496", "O 0.386 2.025 -2.724", "O -2.467 1.193 -2.258", "O -0.155 -1.062 -1.714", "H 2.230 0.404 3.443", "H -1.922 -0.691 2.802", "H 0.567 -1.637 -0.353", "H 1.827 -1.939 0.563", "H 1.318 2.087 -2.452", "H -3.153 0.721 -1.757", "H 0.247 -1.264 -2.576"], "the reactants' complex": ["O -1.173 -0.022 3.190", "Sn 0.563 -0.179 2.078", "O 0.008 -2.073 1.366", "O 1.558 -1.076 3.643", "O -0.514 0.630 0.376", "In -0.517 0.095 -1.686", "O -0.820 -0.210 -3.703", "O -0.918 -1.970 -0.981", "O 1.664 -0.333 -1.639", "O -0.106 2.335 -2.061", "O -2.743 0.650 -1.603", "O 1.160 1.748 2.521", "O 2.226 -0.293 0.810", "H -1.899 0.276 2.622", "H -0.657 -2.460 1.957", "H 2.020 -0.402 4.164", "H -0.015 -0.585 -4.091", "H 0.531 2.134 3.149", "H 2.192 0.340 -2.097", "H 2.799 -1.031 1.068", "H 0.231 2.514 -2.955", "H 0.545 2.725 -1.453", "H -0.619 1.587 0.496", "H -3.290 0.173 -2.251", "H -0.541 -2.077 -0.016", "H -3.151 0.479 -0.738", "H -0.495 -2.649 -1.530", "H 1.961 -0.323 -0.638"], "saddle 1": ["O -0.469 -0.718 3.315", "Sn 0.617 -0.017 1.740", "O 1.863 0.145 0.095", "O 1.914 0.925 3.011", "O -0.526 -1.175 0.484", "In -1.374 0.097 -2.185", "O -1.580 0.660 -4.159", "O -3.126 -0.876 -1.667", "O -1.908 1.745 -0.807", "O -0.201 -1.811 -1.951", "O 0.660 0.984 -1.985", "O 1.871 -1.979 2.074", "O -0.539 1.648 1.326", "H -0.152 -0.325 4.142", "H 2.666 0.654 0.286", "H 2.627 1.375 2.533", "H -0.751 1.052 -4.471", "H 2.739 -1.950 1.637", "H -2.839 1.700 -0.536", "H -0.081 2.476 1.540", "H -0.179 -1.759 -0.937", "H 0.720 -1.740 -2.254", "H 0.625 1.953 -1.944", "H 1.167 0.677 -1.141", "H -1.271 -1.596 0.938", "H 2.057 -2.160 3.011", "H -3.181 -1.710 -2.159", "H -1.349 1.726 0.064"], "the products' complex": ["O 1.633 0.274 3.699", "Sn 1.095 1.041 1.889", "O 1.576 -0.902 0.988", "O 3.019 1.485 1.386", "O -0.831 0.306 1.995", "In -1.261 -1.113 -1.662", "O -1.501 0.930 -1.312", "O 0.606 1.693 -0.164", "O -0.691 -0.613 -3.869", "O -1.884 -1.448 0.468", "O 0.686 -1.713 -1.205", "O -2.639 -2.390 -2.484", "O 0.574 2.893 2.580", "H 0.851 -0.059 4.164", "H 1.435 -1.639 1.605", "H 3.187 2.423 1.569", "H -1.606 1.417 -2.144", "H 1.337 1.577 -0.791", "H 0.101 -0.056 -3.955", "H -0.515 -1.396 -4.417", "H -1.452 -0.758 1.094", "H -1.645 -2.322 0.813", "H 1.298 -1.507 -1.928", "H 1.191 -1.207 0.056", "H -1.460 1.015 2.199", "H -3.164 -2.788 -1.772", "H -0.273 1.382 -0.642", "H 0.335 3.475 1.842"]}, "run_times": ["search by a learned potential (OrbMol-v2) plus a model of solvation (28 atoms): 664 s on 32 vCPUs (AMD EPYC).", "convergence of saddles, with the descents to their ends, by B3LYP-D4 in C-PCM water, in PySCF, 2 runs (28 atoms): 397 to 908 s each on 16 vCPUs (AMD EPYC, Intel Xeon).", "relaxation of the lowest candidates by B3LYP-D4 in C-PCM water, in PySCF, 4 runs (28 atoms): 168 to 563 s each on 16 vCPUs (AMD EPYC).", "search by a learned potential (OrbMol-v2) plus a model of solvation, 5 runs (12 to 28 atoms): 147 to 805 s each on 16 vCPUs (AMD EPYC, Intel Xeon).", "vibrations by B3LYP-D4 in C-PCM water, in PySCF, 4 runs (28 atoms): 804 to 948 s each on 32 vCPUs (Intel Xeon).", "def2-TZVPD single points in PySCF, in four functionals in SMD water, and in ωB97M-V also in C-PCM and a vacuum, 6 runs (28 atoms): 578 to 984 s each on 8 vCPUs (AMD EPYC, Intel Xeon).", "relaxation of the lowest candidates by B3LYP-D4 in C-PCM water, in PySCF (16 atoms): 409 s on 8 vCPUs (Intel Xeon).", "vibrations by B3LYP-D4 in C-PCM water, in PySCF (16 atoms): 333 s on 16 vCPUs (AMD EPYC).", "relaxation of the lowest candidates by B3LYP-D4 in C-PCM water, in PySCF, 4 runs (3 to 12 atoms): 17 to 154 s each on 4 vCPUs (AMD EPYC, Intel Xeon).", "vibrations by B3LYP-D4 in C-PCM water, in PySCF, 4 runs (3 to 12 atoms): 7 to 235 s each on 4 vCPUs (AMD EPYC, Intel Xeon).", "search by a learned potential (OrbMol-v2) plus a model of solvation, 3 runs (3 to 10 atoms): 10 to 211 s each on 4 vCPUs (AMD EPYC).", "def2-TZVPD single points in PySCF, in four functionals in SMD water, and in ωB97M-V also in C-PCM and a vacuum, 5 runs (3 to 16 atoms): 18 to 436 s each on 4 vCPUs (AMD EPYC, Intel Xeon)."]}